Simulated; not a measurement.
{"formula": "KNaLaNbO5", "space_group": "P4/nmm", "property": "point defect", "of": {"defect": "Na on K's site"}, "method": {"name": "HSE06 supercell at one k-point, with the atoms held where r²SCAN left them after a search in PBEsol, and corrected for its size", "program": "VASP 6.6.1, with our DFT code for the band gap and the permittivities, and pydefect 0.10.1 for the correction"}, "notes": ["Charges from +2 to −2 were calculated, in a supercell of 72 atoms whose images lie 11.6 Å apart. There, at one mean-value k-point, away from Γ, VASP relaxed 19 defect structures with PBEsol, and then, with r²SCAN, the best at each charge that the defect held. A relaxation stops, often at its first step in the second functional, once it is predicted to gain under 4 meV more in the first or 8 meV in the second, and that gain is counted. One that runs out of steps may have up to 50 meV left. The size correction (after Kumagai and Oba) uses a static permittivity of 13.7 to 13.9 by axis.", "An electron that might trap itself beside it wasn't sought. This Na has no valence electron left to give once the defect's charge is 0, so at +2 the further holes are on the host's atoms. Only the nearest neighbours are listed, so longer bonds may be left out.", "In such a compound of Nb, HSE06's gap may be too wide as well as too narrow, and the levels' depths err with it.", "The remaining notes are on the crystal's structure and ground state.", "In a wide-gap oxide of Ti, V, Nb, Ta, Mo or W, the gap in r²SCAN is typically 0 to 15% below the measured edge of absorption, by our tests."], "caution": "Some of these results are doubtful; see the notes after them.", "structure": {"origin_choice": 2, "cell": {"a": 5.796, "c": 8.271}, "sites": [["K", "2a", 0.75, 0.25, 0], ["Na", "2c", 0.25, 0.25, 0.2413], ["La", "2b", 0.75, 0.25, 0.5], ["Nb", "2c", 0.25, 0.25, 0.747], ["O", "2c", 0.25, 0.25, 0.9686], ["O", "8j", 0.0216, 0.0216, 0.6762]], "relaxed_in": "r²SCAN", "starting_structure": "a measured one from the Crystallography Open Database"}, "values": {"host_band_gap_eV": 5.07, "stable_charges": null, "transition_levels": [{"charges": "+2/0", "above_valence_band_eV": null, "below_conduction_band_eV": null}]}, "ground_state": {"method": "r²SCAN", "program": "our DFT code", "energy_above_hull_meV_per_atom": 0, "magnetic_order": "none"}, "notes_on_the_results": {"notes": ["VASP then ran HSE06 on four of the defect's structures and on the perfect cell, with the atoms held. Those are the states that were stable in r²SCAN or might become so, and the hybrid hasn't tested any other charge. The valence-band top is the perfect cell's highest level, moved by r²SCAN's step from its k-point to the true top, and the gap of 5.1 eV is HSE06's by our DFT code.", "The study in r²SCAN has these doubts. A hole traps itself beside it by 1.01 eV, and in the perfect crystal by 0.96 eV, so the defect hardly binds it, and the energy and levels at a charge of +1 aren't counted. Whether a charge more positive than 0 is stable isn't known, since that turns on an energy that this method can't give. The hybrid ran only on its structures, so a level beside a charge of +1 isn't settled here either.", "As the Fermi level rises through the gap, the defect's charge seems to go from +2 to 0. (+2/0) isn't settled, and came out 0.75 eV above the valence-band top and 4.32 eV below the conduction-band bottom. It takes more than one electron at once (negative U), and there the charge +1 lies 0.12 eV higher. No negative state was found to be stable in the gap.", "Counting from the valence-band top, the study from r²SCAN's energies, in the same gap, has (+2/+1) unsettled at 0.13 eV; (+1/0) at 1.01 eV. That study's energy at a charge of +1 isn't plain r²SCAN's, whose self-interaction tends to spread a carrier. The trapped hole's energy is taken from its orbital, as calculated in the same structure without that carrier. Not all of that study's levels are settled.", "At a charge of 0, it has 6 O at 2.36 to 3.20 Å and 2 Na at 2.85 to 3.64 Å, where K had 12 O at 2.91 to 3.38 Å and 4 Na at 3.52 Å (of which 2 Na are now 3.87 to 3.98 Å away and 6 O are now 3.15 to 4.24 Å away), and lies 0.8 Å off the site. At a charge of +2, it has 8 O at 2.34 to 3.27 Å and 3 Na at 3.04 to 3.66 Å, where K had 12 O at 2.91 to 3.38 Å and 4 Na at 3.52 Å (of which 1 Na is now 3.79 Å away and 4 O are now 3.16 to 4.12 Å away), and lies 0.5 Å off the site, and one O atom has moved 1.8 Å towards the defect's site, and two O have formed a bond of 1.52 Å.", "With self-interaction taken out, the study in r²SCAN traps a hole 1.01 eV from the valence-band top, at a charge of +1. Methods can differ by half an eV or more on such a carrier, even on one structure.", "Much of the conduction-band bottom lies on La, whose 4f levels r²SCAN misplaces, so the defect's levels are less sure than usual."], "on_the_method": {"known_error": "This sort of defect wasn't checked systematically, but donors' levels deeper than 0.1 eV were 0.3 eV from measured ones on average, and anion vacancies' 0.5 eV."}}, "run_times": {"this_property": ["Our DFT code, r²SCAN single point (18 atoms, 36 k-points): 7 s on 4 vCPUs (Intel Xeon 6975P-C).", "Our DFT code, HSE06 single point (18 atoms, 32 k-points): 42 s on 16 vCPUs (AMD EPYC).", "Our DFT code, r²SCAN single point with band energies (18 atoms, 64 k-points, bands at 4 k-points): 12 s on 4 vCPUs (AMD EPYC).", "Our DFT code, r²SCAN DFPT Γ-point phonons, permittivity and Born charges with their ground state (18 atoms, 36 k-points, further k-points of its own for the field's response): 37 s on 16 vCPUs (AMD EPYC).", "pydefect, finite-size charge corrections, 29 runs: 2 to 4 s each on 4 vCPUs, summing to 69 s.", "Its runs, timed or not, include those on the perfect crystal, and the semilocal search for the defect's structures."]}}